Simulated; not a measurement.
{"formula": "Mg3Pd", "space_group": "P6_3/mmc", "property": "optical response and colour of a metal", "method": {"name": "r²SCAN", "program": "dft", "known_error": "In our tests on 21 metals, its reflectance near 633 nm missed the measured one by 4 percentage points in the median, but by 19 to 28 in copper, TiN and AuAl₂, and in an earlier test by 38 in VN."}, "notes": ["The spectrum is that of independent particles, without local fields or spin–orbit coupling. The free electrons' damping isn't calculated, but taken as 0.1 eV. The transitions between bands are smeared by 0.1 eV, and their lifetimes, which would smooth peaks and dips, are left out.", "A reflectance is a flat surface's at normal incidence, and the colour is that of its mirror reflection in daylight. They and ε are means over polarisations. The film is free-standing and has that mean ε, and the sunlight is AM1.5G. The sphere is far smaller than the wavelength, and a value for a range is a mean over photon energy. The dip is the lowest clear local minimum from 390 to 750 nm, and its place is only rough.", "The lowest plasmon is taken as the first energy at which ε₁ rises through zero with an ε₂ under 2, or under 5 if that zero is sharp. The strongest peak of energy loss can lie far higher. Over 8 eV ε₁ often grazes zero, so the plasmon can be many eV wide, and another zero could have counted. Its energy hasn't been tested against measurement.", "The remaining notes are on the crystal's structure and ground state.", "A real form can lie above another if it is made at high pressure or temperature. DFT can also misrank two forms, as r²SCAN puts rutile above anatase, and hcp Co above bcc."], "caution": "The crystal's structure or ground state is in some doubt; see the notes after the results.", "structure": {"cell": {"a": 4.636, "c": 8.33}, "sites": [["Mg", "2b", 0, 0, 0.25], ["Mg", "4f", "1/3", "2/3", 0.5759], ["Pd", "2c", "1/3", "2/3", 0.25]], "relaxed_in": "r²SCAN", "starting_structure": "a calculated one from the Materials Project"}, "values": {"unscreened_plasma_energy_of_free_electrons_eV": 6.83, "polarisation_of_plasmon_and_onset": "none, as they are those of the mean ε", "lowest_plasmon_eV": 12.32, "interband_onset_eV": null, "reflectance_percent": {"450 nm": 64, "550 nm": 65, "633 nm": 69, "650 nm": 70}, "permittivity_at_633_nm": {"ε1": -10, "ε2": 9.6}, "dip_in_reflectance": {"wavelength_nm": 400, "reflectance_percent": 54}, "interband_ε2": {"0.5 eV": 55, "0.75 eV": 28, "1 eV": 22, "1.25 eV": 15, "1.5 eV": 8.1, "2 eV": 9.2, "3 eV": 6.7, "5 eV": 2.2}, "plasmonic_quality_−ε1/ε2_at_633_nm": 1.0, "colour_CIELAB": {"L*": 84, "a*": 3, "b*": 2, "C*": 4}, "sunlight_absorbed_by_an_opaque_piece_percent": 23, "daylight_through_a_10_nm_film_percent": 38, "width_of_hyperbolic_range_eV": 0.0, "absorption_of_a_small_sphere_in_water_um2_per_um3": {"400 to 700 nm": 27, "700 to 1350 nm": 2.6}, "mean_interband_ε2_from_800_to_2500_nm": 23}, "ground_state": {"method": "r²SCAN", "program": "dft", "energy_above_hull_meV_per_atom": 26, "magnetic_order": "none"}, "notes_on_the_results": {"notes": ["With the transitions between bands, the lowest plasmon lies at 12.32 eV, where the mean ε₁ rises through zero and ε₂, with the free electrons' part, is 0.63.", "Up to 8 eV, the mean ε₂ of the transitions between bands has a local peak of 9.1 at 2.1 eV. It is already over 1 at 0.3 eV, the lowest energy that is looked at, so no onset is given. A clear window, in which it stays under 1 just above the plasmon, is looked for only where the plasmon lies under 5 eV.", "Between 0.5 and 5 eV, a small sphere of it in water absorbs with its most prominent peak at 4.93 eV, where its cross-section for each volume is 209 μm² per μm³ and ε is −2.9 + 2.3i. The sphere's plasmon needs ε₁ near −3.5 and a small ε₂.", "The remaining notes are on the crystal's structure and ground state.", "Another structure of this formula, a measured one (COD 8102899) in space group P6_3cm, lies 23 meV per atom below the crystal."]}, "run_times": {"this_property": ["r²SCAN single point with independent-particle optics (8 atoms, 600 k-points, 56 empty bands): 19 min on 4 vCPUs (Intel Xeon)."]}}